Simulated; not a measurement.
{"material": "amorphous SiO₂/largely crystalline HfO₂ with an oxide layer of 75% Zr and 25% Ca", "family": "dipole layers between amorphous silica and largely crystalline hafnia", "design": {"dopant": "Zr", "codopant": "Ca", "share": 25}, "added_cations_1e14_per_cm2": {"Ca": 1.81, "Zr": 5.44}, "method": "Learned potentials made this structure. NEP89 quenched the two films, and PET-MAD relaxed them, and then, with every mass set to 25 u, melted the middle of the stack at 5000 K, held it at 3200 K for 4.5 ps, cooled it to 1400 K in 9 ps and then to 100 K, and relaxed it. r²SCAN at 500 eV (PAW, Γ point, dipole correction) then relaxed it for up to 12 steps, towards 0.12 eV/Å. Atoms tagged 0 stayed where the potentials put them, and those tagged 2 moved as one body. The undoped stacks' and crystalline oxides' values were calculated beforehand in the DFT code, with the same PAW files. A threshold shift is the vacuum step of a blank, which is the same stack with a layer of HfO₂, less this stack's.", "check_against_measurements": "This method missed its check: for six elements, differences between mean shifts were 0.32 V off, where 0.25 was allowed and predicting no change gives 0.44. That supports a large change's direction, and not its size. The other quantities are unchecked. No measured shift was compared for Ca. No measured shift was compared for Zr.", "limits": "There is no silicon channel, gate metal or fixed charge, and the layer was put at the interface by hand. The potentials have no explicit long-range electrostatics. PET-MAD's energies favour large dipoles more than r²SCAN's do, so it probably exaggerates differences between layers. The slab's free faces can set its gap. The melt's height is fixed by an assumed volume for each oxide, which the added thickness mostly repeats.", "note": "This is one small glass. Its step scatters from glass to glass by 0.6 to 1.2 V, depending on the layer, so only the mean of many is a prediction. A state's shares are as the DFT code divides it among the atoms, and another division would give other shares.", "zero_of_the_shifts": "The blank only adds HfO₂ to HfO₂, which should shift nothing, yet its vacuum step lies 0.26 ± 0.05 V from that of the stack with no layer, for an unknown cause. So the zero of these shifts is unsure by about that much, and those from the blank were mostly more negative than the measured ones.", "threshold_shift_of_all_cells_V": {"mean": -0.308, "standard_error": 0.065, "cells": 126, "mean_from_the_stack_with_no_layer": -0.053}, "r2SCAN": {"vacuum_step_hafnia_less_silica_eV": -1.034, "slab_gap_eV": 3.987, "highest_filled_state_shares": {"O": 0.94, "Si": 0.0, "Hf": 0.02, "Ca": 0.01, "Zr": 0.02}, "lowest_empty_state_shares": {"O": 0.34, "Si": 0.02, "Hf": 0.01, "Ca": 0.0, "Zr": 0.62}, "threshold_shift_V": -0.068, "largest_force_left_eV_per_angstrom": 0.409, "dopants": {"Ca": {"effective_coordination_number": 4.65, "oxygen_bond_angstrom": 2.322, "share_of_its_oxygens_on_Si": 0.55, "share_of_its_oxygens_on_Hf": 0.36}, "Zr": {"effective_coordination_number": 4.98, "oxygen_bond_angstrom": 2.067, "share_of_its_oxygens_on_Si": 0.48, "share_of_its_oxygens_on_Hf": 0.35}}, "Si_O_Si_bridges": 42, "oxygens_on_one_Si": 12, "O_O_bonds": 0}, "structure_from_the_learned_potentials": {"cell_angstrom": [10.5, 10.5, 29.0], "elements": "O Si O Si O O Si Si O Si O Si O O O O Si O O O O Si Si O O O Si O O O O O Si O O O O Si O O O O Si O O Si Si Si O O O Si O O Si O O O O O O Si Si O O O O O Si Si Si Si O O O O O Hf O Hf O Hf O O O O Hf O O O Hf O O O Hf Hf O O O O O Hf O O O Hf O O O O O Hf Hf Hf Hf Hf Hf O O Hf O O O O Hf Hf O Hf O O Hf O Hf O O O O Hf Hf Hf O O O O O O O Ca O O O Zr Zr O O Ca O Zr O O O O O Zr Zr Zr", "tags": "1100011110000011101010000110011010101000100101000000110010011111111111001212111211112212122112111112212212221221121221222122121222221111221212111111111111111111111111", "positions_angstrom": [[1.727, 1.84, 14.754], [10.085, 4.309, 15.384], [5.775, 4.204, 5.567], [0.482, 7.724, 6.21], [7.397, 4.171, 7.577], [3.697, 2.534, 12.213], [5.848, 0.89, 10.117], [6.13, 0.03, 13.042], [9.741, 4.795, 13.872], [7.151, 4.893, 6.13], [1.87, 5.605, 8.445], [2.647, 4.184, 8.456], [4.549, 8.046, 6.468], [10.038, 4.964, 7.441], [6.621, 2.236, 9.583], [6.987, 5.432, 10.197], [5.607, 6.298, 9.996], [0.224, 9.252, 5.666], [7.994, 7.734, 9.72], [6.677, 8.81, 7.581], [3.727, 0.146, 17.965], [1.114, 0.074, 6.118], [10.056, 5.0, 5.81], [2.691, 8.866, 8.371], [0.391, 0.531, 7.486], [2.361, 4.753, 12.177], [2.5, 3.274, 11.442], [0.072, 7.45, 7.786], [1.223, 1.496, 5.337], [9.824, 5.843, 9.8], [0.524, 0.255, 12.37], [8.544, 4.627, 5.306], [3.124, 9.905, 9.627], [0.797, 4.043, 5.33], [1.247, 4.349, 15.643], [3.434, 2.932, 5.621], [6.812, 10.115, 9.884], [5.918, 7.465, 7.099], [4.088, 4.281, 7.72], [10.306, 6.548, 5.328], [5.004, 9.339, 13.044], [8.363, 1.619, 7.671], [0.286, 5.98, 8.466], [1.082, 2.512, 11.373], [2.669, 10.062, 6.172], [8.36, 6.312, 10.383], [9.507, 0.617, 8.294], [7.537, 9.067, 8.926], [5.611, 6.534, 8.391], [2.092, 7.518, 6.158], [8.942, 9.605, 8.398], [4.738, 3.371, 6.524], [9.608, 2.775, 15.679], [9.916, 1.065, 9.851], [7.131, 2.637, 8.061], [1.788, 3.089, 7.583], [8.58, 6.28, 11.995], [5.706, 2.26, 7.294], [6.842, 6.506, 6.162], [7.537, 9.793, 12.959], [4.406, 0.464, 9.45], [0.671, 0.982, 10.929], [4.533, 8.276, 11.922], [3.551, 9.005, 10.889], [2.862, 3.528, 9.892], [3.727, 7.041, 12.649], [5.838, 1.05, 11.767], [1.861, 0.296, 10.042], [2.398, 3.08, 15.529], [2.959, 6.12, 11.46], [1.808, 2.898, 5.946], [3.081, 8.616, 6.806], [7.361, 5.809, 18.179], [1.988, 8.987, 23.69], [8.83, 2.761, 19.734], [5.489, 8.985, 23.686], [7.161, 8.478, 18.252], [0.265, 6.971, 19.608], [8.615, 8.557, 16.282], [3.74, 2.587, 23.252], [2.121, 2.716, 19.711], [3.716, 1.413, 19.533], [6.041, 1.069, 14.312], [3.501, 8.05, 17.788], [3.742, 4.057, 21.861], [7.241, 4.056, 21.87], [5.664, 4.5, 18.089], [1.998, 6.544, 23.635], [1.998, 8.012, 19.764], [0.238, 4.06, 21.874], [7.238, 2.583, 23.257], [0.209, 8.288, 17.997], [5.568, 0.22, 19.87], [8.988, 6.543, 23.642], [3.586, 6.791, 19.553], [0.187, 1.603, 19.544], [5.276, 7.965, 19.703], [7.188, 3.356, 14.586], [2.046, 5.426, 20.071], [1.992, 3.735, 23.682], [7.243, 1.33, 21.671], [5.19, 9.208, 18.087], [3.747, 6.585, 21.676], [0.231, 1.334, 21.676], [9.011, 8.062, 19.813], [5.492, 5.174, 22.158], [0.236, 9.305, 21.876], [7.242, 6.583, 21.68], [7.538, 6.967, 14.443], [3.737, 9.305, 21.87], [8.987, 3.734, 23.69], [9.074, 4.361, 18.359], [1.881, 4.184, 18.354], [3.74, 7.836, 23.263], [1.84, 9.511, 17.952], [0.238, 7.838, 23.27], [8.989, 5.175, 22.166], [1.938, 0.205, 19.923], [5.49, 1.291, 23.622], [7.239, 7.835, 23.266], [3.738, 1.33, 21.67], [8.888, 0.232, 19.923], [7.241, 9.302, 21.872], [5.49, 6.541, 23.636], [9.046, 9.458, 18.201], [0.237, 2.587, 23.26], [7.349, 3.195, 17.627], [5.49, 10.419, 22.153], [0.241, 6.586, 21.684], [8.987, 8.986, 23.694], [1.987, 10.422, 22.159], [5.486, 3.733, 23.683], [7.22, 7.059, 19.747], [5.587, 8.26, 16.294], [0.151, 0.326, 18.0], [0.161, 3.091, 18.14], [1.987, 1.295, 23.627], [8.987, 10.422, 22.16], [7.219, 1.611, 19.322], [1.992, 5.176, 22.16], [5.279, 2.702, 19.079], [8.985, 1.292, 23.633], [2.811, 2.87, 17.083], [5.549, 5.43, 19.939], [3.769, 3.626, 14.812], [10.485, 8.51, 13.824], [9.106, 5.192, 16.346], [0.287, 6.493, 12.572], [5.713, 7.601, 11.012], [9.23, 0.304, 14.937], [4.159, 5.702, 10.412], [5.154, 2.979, 13.524], [0.736, 0.107, 14.428], [5.756, 5.492, 16.283], [1.688, 6.897, 10.968], [3.941, 6.696, 15.94], [8.987, 5.506, 20.059], [7.916, 1.845, 15.749], [0.347, 5.563, 18.206], [1.692, 9.691, 15.946], [7.59, 0.601, 17.562], [5.932, 4.617, 12.765], [3.677, 5.347, 17.999], [7.179, 7.043, 16.472], [7.657, 5.167, 13.565], [8.665, 8.828, 14.287]]}, "structure_after_r2SCAN": {"cell_angstrom": [10.5, 10.5, 29.0], "elements": "O Si O Si O O Si Si O Si O Si O O O O Si O O O O Si Si O O O Si O O O O O Si O O O O Si O O O O Si O O Si Si Si O O O Si O O Si O O O O O O Si Si O O O O O Si Si Si Si O O O O O Hf O Hf O Hf O O O O Hf O O O Hf O O O Hf Hf O O O O O Hf O O O Hf O O O O O Hf Hf Hf Hf Hf Hf O O Hf O O O O Hf Hf O Hf O O Hf O Hf O O O O Hf Hf Hf O O O O O O O Ca O O O Zr Zr O O Ca O Zr O O O O O Zr Zr Zr", "tags": "1100011110000011101010000110011010101000100101000000110010011111111111001212111211112212122112111112212212221221121221222122121222221111221212111111111111111111111111", "positions_angstrom": [[1.997, 1.312, 14.476], [10.167, 3.563, 14.698], [5.775, 4.204, 5.567], [0.482, 7.724, 6.21], [7.397, 4.171, 7.577], [3.707, 2.324, 12.072], [5.835, 0.887, 10.086], [6.197, -0.266, 12.858], [9.875, 4.255, 13.245], [7.151, 4.893, 6.13], [1.87, 5.605, 8.445], [2.647, 4.184, 8.456], [4.549, 8.046, 6.468], [10.038, 4.964, 7.441], [6.599, 2.248, 9.582], [7.06, 5.438, 10.216], [5.65, 6.234, 9.972], [0.224, 9.252, 5.666], [7.988, 7.752, 9.729], [6.677, 8.81, 7.581], [3.159, -0.068, 17.46], [1.114, 0.074, 6.118], [10.056, 5.0, 5.81], [2.691, 8.866, 8.371], [0.391, 0.531, 7.486], [2.452, 4.601, 12.232], [2.502, 3.141, 11.431], [0.072, 7.45, 7.786], [1.223, 1.496, 5.337], [9.851, 5.868, 9.834], [0.396, 0.038, 12.195], [8.544, 4.627, 5.306], [3.086, 9.916, 9.602], [0.797, 4.043, 5.33], [1.24, 3.773, 15.234], [3.434, 2.932, 5.621], [6.8, 10.133, 9.834], [5.918, 7.465, 7.099], [4.088, 4.281, 7.72], [10.306, 6.548, 5.328], [4.919, 9.237, 12.922], [8.363, 1.619, 7.671], [0.286, 5.98, 8.466], [1.07, 2.408, 11.433], [2.669, 10.062, 6.172], [8.388, 6.37, 10.424], [9.507, 0.617, 8.294], [7.537, 9.067, 8.926], [5.611, 6.534, 8.391], [2.092, 7.518, 6.158], [8.942, 9.605, 8.398], [4.738, 3.371, 6.524], [9.873, 1.965, 14.716], [9.878, 1.106, 9.824], [7.131, 2.637, 8.061], [1.788, 3.089, 7.583], [8.61, 6.426, 12.028], [5.706, 2.26, 7.294], [6.842, 6.506, 6.162], [7.467, 9.35, 12.533], [4.389, 0.45, 9.455], [0.627, 0.926, 10.876], [4.428, 8.211, 11.8], [3.398, 8.993, 10.877], [2.783, 3.51, 9.888], [3.72, 6.954, 12.601], [5.89, 0.958, 11.749], [1.83, 0.334, 9.952], [2.487, 2.572, 15.312], [3.07, 5.912, 11.438], [1.808, 2.898, 5.946], [3.081, 8.616, 6.806], [6.904, 5.656, 17.338], [1.433, 8.804, 23.036], [8.338, 2.582, 19.102], [4.934, 8.802, 23.032], [6.609, 8.327, 17.698], [-0.277, 6.701, 18.956], [8.15, 8.225, 15.769], [3.184, 2.404, 22.598], [1.446, 2.558, 19.207], [3.128, 1.392, 18.828], [6.198, 0.643, 14.196], [3.051, 7.842, 17.313], [3.186, 3.874, 21.207], [6.686, 3.873, 21.216], [5.09, 4.362, 17.341], [1.442, 6.361, 22.981], [1.466, 7.789, 19.177], [-0.317, 3.877, 21.22], [6.683, 2.4, 22.603], [-0.274, 8.033, 17.399], [5.079, 0.061, 19.227], [8.433, 6.36, 22.988], [3.094, 6.535, 18.923], [-0.367, 1.358, 18.898], [4.776, 7.733, 19.2], [7.238, 2.856, 14.154], [1.399, 5.257, 19.425], [1.437, 3.552, 23.028], [6.688, 1.148, 21.017], [4.672, 9.11, 17.705], [3.192, 6.402, 21.022], [-0.324, 1.151, 21.022], [8.494, 7.824, 19.193], [4.936, 4.991, 21.504], [-0.319, 9.122, 21.222], [6.686, 6.4, 21.026], [7.297, 6.488, 14.173], [3.182, 9.122, 21.216], [8.432, 3.551, 23.036], [8.516, 4.095, 17.659], [1.298, 3.975, 17.773], [3.185, 7.653, 22.609], [1.374, 9.226, 17.573], [-0.317, 7.656, 22.616], [8.434, 4.992, 21.512], [1.36, 0.018, 19.305], [4.935, 1.108, 22.968], [6.684, 7.652, 22.612], [3.182, 1.147, 21.016], [8.419, 0.027, 19.316], [6.686, 9.12, 21.218], [4.935, 6.358, 22.982], [8.559, 9.188, 17.619], [-0.318, 2.404, 22.606], [6.779, 3.054, 17.082], [4.935, 10.236, 21.499], [-0.314, 6.403, 21.03], [8.432, 8.803, 23.04], [1.432, 10.239, 21.505], [4.931, 3.55, 23.029], [6.718, 6.786, 19.066], [5.021, 8.597, 15.726], [-0.323, 0.062, 17.3], [-0.392, 2.782, 17.411], [1.432, 1.112, 22.973], [8.432, 10.24, 21.506], [6.675, 1.501, 18.73], [1.437, 4.993, 21.506], [4.789, 2.553, 18.538], [8.43, 1.109, 22.979], [2.522, 2.435, 16.933], [5.088, 5.235, 19.208], [3.988, 3.073, 14.884], [10.486, 8.07, 13.546], [8.923, 4.294, 15.492], [0.339, 6.148, 12.282], [5.612, 7.603, 10.877], [8.979, -0.274, 14.521], [4.312, 5.479, 10.463], [5.251, 2.648, 13.337], [0.532, -0.08, 14.214], [4.84, 5.778, 15.816], [1.847, 6.671, 10.838], [3.172, 7.536, 15.066], [8.402, 5.286, 19.375], [7.93, 1.284, 15.257], [-0.247, 5.316, 17.498], [1.542, 9.203, 15.475], [7.283, 0.444, 17.024], [5.989, 4.308, 12.642], [3.08, 4.981, 17.546], [6.366, 7.119, 15.874], [7.79, 4.714, 13.477], [8.603, 8.223, 13.776]]}, "run_times": ["melt and quench of 2 cells with the learned potential PET-MAD, 64 runs (166 atoms): 1,982 to 6,646 s each on 4 vCPUs (AMD EPYC, Intel Xeon).", "r²SCAN relaxation, 126 runs (166 atoms): 110 to 870 s each on 16 vCPUs (AMD EPYC, Intel Xeon).", "HSE06 single point, 4 runs (166 atoms): 451 to 991 s each on 16 vCPUs (AMD EPYC, Intel Xeon)."]}